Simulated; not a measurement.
{"formula": "Ge3F8", "space_group": "P2_1/c", "property": "infrared spectrum", "method": {"name": "r²SCAN+rVV10, from the harmonic vibrations at Γ and the Born charges, with the response to a field in r²SCAN", "program": "dft", "known_error": "In our tests of r²SCAN on 200 measured infrared and Raman lines of 41 crystals, half of the frequencies were within 1.6% and nine in ten within 7%, soft ones worst, but no intensity was compared with a measurement."}, "notes": ["By symmetry, the optical modes are 15Ag + 15Bg, seen in Raman spectra alone; and 17Au + 16Bu, seen in infrared spectra alone.", "The lines are at their harmonic, transverse frequencies. Stability away from Γ wasn't calculated. Intensities are areas, averaged over directions and for a mole of the formula as it's written. A relative one has the largest as 100, and is null where symmetry forbids the line. Brackets give the direction of the field that is absorbed. Only the main shares of the kinetic energy are given. A line with no motion named may still stretch bonds.", "The remaining notes are on the crystal's structure and ground state.", "The gap of a halide in r²SCAN+rVV10 is typically 25 to 35% too narrow, by our tests."], "caution": "Some of these results are doubtful; see the notes after them.", "values": {"infrared_active_lines": 33, "strongest_line_cm-1": 279, "its_intensity_km_per_mol": 462, "total_intensity_km_per_mol": 4075, "highest_polar_longitudinal_frequency_cm-1": 680, "lines": [{"frequency_cm-1": 48, "symmetry": "Au (∥ b)", "relative_intensity": 0, "raman_active": false, "kinetic_energy": "Ge 61%, F 39%"}, {"frequency_cm-1": 53, "symmetry": "Ag", "relative_intensity": null, "raman_active": true, "kinetic_energy": "Ge 86%"}, {"frequency_cm-1": 59, "symmetry": "Bu (⊥ b)", "relative_intensity": 28, "raman_active": false, "kinetic_energy": "F 52%, Ge 48%"}, {"frequency_cm-1": 69, "symmetry": "Bg", "relative_intensity": null, "raman_active": true, "kinetic_energy": "Ge 63%, F 37%"}, {"frequency_cm-1": 79, "symmetry": "Bg", "relative_intensity": null, "raman_active": true, "kinetic_energy": "F 95%"}, {"frequency_cm-1": 86, "symmetry": "Au (∥ b)", "relative_intensity": 43, "raman_active": false, "kinetic_energy": "Ge 66%, F 34%"}, {"frequency_cm-1": 97, "symmetry": "Ag", "relative_intensity": null, "raman_active": true, "kinetic_energy": "F 76%, Ge 24%"}, {"frequency_cm-1": 99, "symmetry": "Bu (⊥ b)", "relative_intensity": 83, "raman_active": false, "kinetic_energy": "F 51%, Ge 49%"}, {"frequency_cm-1": 102, "symmetry": "Au (∥ b)", "relative_intensity": 0, "raman_active": false, "kinetic_energy": "Ge 56%, F 44%"}, {"frequency_cm-1": 108, "symmetry": "Ag", "relative_intensity": null, "raman_active": true, "kinetic_energy": "F 63%, Ge 37%"}, {"frequency_cm-1": 117, "symmetry": "Bg", "relative_intensity": null, "raman_active": true, "kinetic_energy": "Ge 54%, F 46%"}, {"frequency_cm-1": 121, "symmetry": "Bu (⊥ b)", "relative_intensity": 24, "raman_active": false, "kinetic_energy": "Ge 52%, F 48%"}, {"frequency_cm-1": 129, "symmetry": "Au (∥ b)", "relative_intensity": 2, "raman_active": false, "kinetic_energy": "F 63%, Ge 37%"}, {"frequency_cm-1": 135, "symmetry": "Ag", "relative_intensity": null, "raman_active": true, "kinetic_energy": "F 71%, Ge 29%"}, {"frequency_cm-1": 136, "symmetry": "Bg", "relative_intensity": null, "raman_active": true, "kinetic_energy": "F 88%"}, {"frequency_cm-1": 145, "symmetry": "Ag", "relative_intensity": null, "raman_active": true, "kinetic_energy": "F 91%"}, {"frequency_cm-1": 163, "symmetry": "Bg", "relative_intensity": null, "raman_active": true, "kinetic_energy": "Ge 56%, F 44%"}, {"frequency_cm-1": 166, "symmetry": "Bu (⊥ b)", "relative_intensity": 16, "raman_active": false, "kinetic_energy": "Ge 68%, F 32%"}, {"frequency_cm-1": 167, "symmetry": "Au (∥ b)", "relative_intensity": 1, "raman_active": false, "kinetic_energy": "F 57%, Ge 43%"}, {"frequency_cm-1": 180, "symmetry": "Ag", "relative_intensity": null, "raman_active": true, "kinetic_energy": "F 63%, Ge 37%"}, {"frequency_cm-1": 191, "symmetry": "Bu (⊥ b)", "relative_intensity": 1, "raman_active": false, "kinetic_energy": "F 93%"}, {"frequency_cm-1": 194, "symmetry": "Au (∥ b)", "relative_intensity": 9, "raman_active": false, "kinetic_energy": "F 86%"}, {"frequency_cm-1": 197, "symmetry": "Bg", "relative_intensity": null, "raman_active": true, "kinetic_energy": "F 56%, Ge 44%"}, {"frequency_cm-1": 204, "symmetry": "Au (∥ b)", "relative_intensity": 4, "raman_active": false, "kinetic_energy": "F 93%"}, {"frequency_cm-1": 209, "symmetry": "Ag", "relative_intensity": null, "raman_active": true, "kinetic_energy": "F 93%"}, {"frequency_cm-1": 214, "symmetry": "Bu (⊥ b)", "relative_intensity": 6, "raman_active": false, "kinetic_energy": "F 73%, Ge 27%"}, {"frequency_cm-1": 221, "symmetry": "Au (∥ b)", "relative_intensity": 0, "raman_active": false, "kinetic_energy": "F 95%"}, {"frequency_cm-1": 235, "symmetry": "Bu (⊥ b)", "relative_intensity": 14, "raman_active": false, "kinetic_energy": "F 87%"}, {"frequency_cm-1": 248, "symmetry": "Bu (⊥ b)", "relative_intensity": 17, "raman_active": false, "kinetic_energy": "F 89%"}, {"frequency_cm-1": 254, "symmetry": "Bg", "relative_intensity": null, "raman_active": true, "kinetic_energy": "F 73%, Ge 27%"}, {"frequency_cm-1": 256, "symmetry": "Au (∥ b)", "relative_intensity": 2, "raman_active": false, "kinetic_energy": "F 79%, Ge 21%"}, {"frequency_cm-1": 272, "symmetry": "Ag", "relative_intensity": null, "raman_active": true, "kinetic_energy": "F 72%, Ge 28%", "motion": "stretches Ge–F"}, {"frequency_cm-1": 279, "symmetry": "Au (∥ b)", "relative_intensity": 100, "raman_active": false, "kinetic_energy": "F 67%, Ge 33%", "motion": "stretches Ge–F"}, {"frequency_cm-1": 284, "symmetry": "Bg", "relative_intensity": null, "raman_active": true, "kinetic_energy": "F 94%"}, {"frequency_cm-1": 290, "symmetry": "Ag", "relative_intensity": null, "raman_active": true, "kinetic_energy": "F 72%, Ge 28%"}, {"frequency_cm-1": 307, "symmetry": "Ag", "relative_intensity": null, "raman_active": true, "kinetic_energy": "F 93%", "motion": "stretches Ge–F"}, {"frequency_cm-1": 308, "symmetry": "Au (∥ b)", "relative_intensity": 59, "raman_active": false, "kinetic_energy": "F 79%, Ge 21%", "motion": "stretches Ge–F"}, {"frequency_cm-1": 309, "symmetry": "Bu (⊥ b)", "relative_intensity": 47, "raman_active": false, "kinetic_energy": "F 75%, Ge 25%"}, {"frequency_cm-1": 316, "symmetry": "Bg", "relative_intensity": null, "raman_active": true, "kinetic_energy": "F 89%"}, {"frequency_cm-1": 324, "symmetry": "Bu (⊥ b)", "relative_intensity": 24, "raman_active": false, "kinetic_energy": "F 74%, Ge 26%"}, {"frequency_cm-1": 330, "symmetry": "Au (∥ b)", "relative_intensity": 18, "raman_active": false, "kinetic_energy": "F 62%, Ge 38%"}, {"frequency_cm-1": 337, "symmetry": "Bu (⊥ b)", "relative_intensity": 28, "raman_active": false, "kinetic_energy": "F 71%, Ge 29%"}, {"frequency_cm-1": 343, "symmetry": "Ag", "relative_intensity": null, "raman_active": true, "kinetic_energy": "F 96%"}, {"frequency_cm-1": 345, "symmetry": "Bg", "relative_intensity": null, "raman_active": true, "kinetic_energy": "F 100%"}, {"frequency_cm-1": 352, "symmetry": "Au (∥ b)", "relative_intensity": 2, "raman_active": false, "kinetic_energy": "F 55%, Ge 45%"}, {"frequency_cm-1": 353, "symmetry": "Bu (⊥ b)", "relative_intensity": 8, "raman_active": false, "kinetic_energy": "F 52%, Ge 48%"}, {"frequency_cm-1": 355, "symmetry": "Ag", "relative_intensity": null, "raman_active": true, "kinetic_energy": "F 98%"}, {"frequency_cm-1": 359, "symmetry": "Bg", "relative_intensity": null, "raman_active": true, "kinetic_energy": "F 94%"}, {"frequency_cm-1": 370, "symmetry": "Au (∥ b)", "relative_intensity": 0, "raman_active": false, "kinetic_energy": "F 80%, Ge 20%"}, {"frequency_cm-1": 417, "symmetry": "Ag", "relative_intensity": null, "raman_active": true, "kinetic_energy": "F 100%", "motion": "stretches Ge–F"}, {"frequency_cm-1": 431, "symmetry": "Bg", "relative_intensity": null, "raman_active": true, "kinetic_energy": "F 95%", "motion": "stretches Ge–F"}, {"frequency_cm-1": 434, "symmetry": "Bu (⊥ b)", "relative_intensity": 64, "raman_active": false, "kinetic_energy": "F 89%", "motion": "stretches Ge–F"}, {"frequency_cm-1": 450, "symmetry": "Bg", "relative_intensity": null, "raman_active": true, "kinetic_energy": "F 98%", "motion": "stretches Ge–F"}, {"frequency_cm-1": 478, "symmetry": "Ag", "relative_intensity": null, "raman_active": true, "kinetic_energy": "F 99%", "motion": "stretches Ge–F"}, {"frequency_cm-1": 500, "symmetry": "Au (∥ b)", "relative_intensity": 46, "raman_active": false, "kinetic_energy": "F 86%", "motion": "stretches Ge–F"}, {"frequency_cm-1": 515, "symmetry": "Bu (⊥ b)", "relative_intensity": 67, "raman_active": false, "kinetic_energy": "F 87%", "motion": "stretches Ge–F"}, {"frequency_cm-1": 538, "symmetry": "Bg", "relative_intensity": null, "raman_active": true, "kinetic_energy": "F 92%", "motion": "stretches Ge–F"}, {"frequency_cm-1": 596, "symmetry": "Bu (⊥ b)", "relative_intensity": 84, "raman_active": false, "kinetic_energy": "F 72%, Ge 28%", "motion": "stretches Ge–F"}, {"frequency_cm-1": 623, "symmetry": "Au (∥ b)", "relative_intensity": 17, "raman_active": false, "kinetic_energy": "F 71%, Ge 29%", "motion": "stretches Ge–F"}, {"frequency_cm-1": 624, "symmetry": "Bg", "relative_intensity": null, "raman_active": true, "kinetic_energy": "F 99%", "motion": "stretches Ge–F"}, {"frequency_cm-1": 626, "symmetry": "Ag", "relative_intensity": null, "raman_active": true, "kinetic_energy": "F 100%", "motion": "stretches Ge–F"}, {"frequency_cm-1": 633, "symmetry": "Bu (⊥ b)", "relative_intensity": 58, "raman_active": false, "kinetic_energy": "F 72%, Ge 28%", "motion": "stretches Ge–F"}, {"frequency_cm-1": 650, "symmetry": "Au (∥ b)", "relative_intensity": 7, "raman_active": false, "kinetic_energy": "F 69%, Ge 31%", "motion": "stretches Ge–F"}]}, "structure": {"cell": {"a": 4.86, "b": 5.038, "c": 12.606, "beta": 111.89}, "sites": [["Ge", "2a", 0, 0, 0], ["Ge", "4e", 0.3748, 0.0926, 0.3317], ["F", "4e", 0.0159, 0.5602, 0.3623], ["F", "4e", 0.219, 0.6952, 0.0584], ["F", "4e", 0.3317, 0.1867, 0.0375], ["F", "4e", 0.4127, 0.0799, 0.752]], "relaxed_in": "r²SCAN+rVV10", "starting_structure": "a calculated one from the Materials Project"}, "ground_state": {"method": "r²SCAN+rVV10", "program": "dft", "energy_above_hull_meV_per_atom": 0, "magnetic_order": "none"}, "notes_on_the_results": {"notes": ["The second strongest line, at 596 cm⁻¹, is 84% as strong as the strongest, so a small error could make them change places.", "The Born charges, as means over directions and each element's atoms, are 3.32 for Ge and −1.24 for F."]}, "run_times": {"this_property": ["r²SCAN+rVV10 finite-difference Γ-point phonons with their ground state (22 atoms, 32 k-points): 95 s on 16 vCPUs (AMD EPYC).", "r²SCAN DFPT permittivity and Born charges with their ground state (22 atoms, 32 k-points, further k-points of its own for the field's response): 14 s on 16 vCPUs (AMD EPYC).", "Together these used 29 vCPU-minutes."]}}